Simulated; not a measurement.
{"formula": "BiScSe3", "space_group": "R3m", "property": "lattice thermal conductivity", "of": {"temperature_K": 600}, "method": {"name": "the phonons' Boltzmann equation with three-phonon, four-phonon and isotope scattering, and wave-like tunnelling between branches, on forces from r²SCAN+rVV10", "program": "The DFT code, phono3py 4.13 and FourPhonon 1.3, with our own scripts for the force constants", "known_error": "In our test of r²SCAN+rVV10 near 300 K on 14 crystals of layers or chains, and none of molecules, it was typically a factor of 1.4 from the measured value, and mostly too high."}, "notes": ["The crystal is taken as perfectly ordered, and any mixing of its elements on one kind of site, as in a solid solution, would usually lower the conductivity, and greatly if their masses differ widely.", "The conductivity is a mean over directions, for the perfect lattice as it is at 0 K, whether or not that survives to this temperature.", "The force constants were fitted to the forces in 166 randomly displaced supercells, with Born charges found by perturbation theory with r²SCAN.", "Across weak bonds the value is the least sure: in three layered crystals, other random supercells moved it by 11 to 24%, and the ratio of the best direction to the worst by up to 37%.", "The strongest bonds set the cubic forces' share, which says little of a loosely held atom.", "The carriers' medians are weighted by the heat that each mode carries, and that of the free path needn't be the product of the other two. These medians follow whichever modes still carry the heat, so more scattering can raise them.", "The carriers' speed along a direction is only its part that way, and the figures that name no direction are of the mean.", "Branches are counted from the lowest at each wavevector.", "The phonons' mesh has 2,601 wavevectors, and a listed mode's share of the heat is that of all its equivalent wavevectors together. The modes nearest Γ also stand for the longer waves that the mesh misses, so their shares, and those of the lowest frequencies, depend on the mesh.", "Tunnelling between branches is in the conductivity, and is left out of the shares of the heat and of the medians.", "An element's sites are numbered in the order in which the structure lists them.", "Wavevectors q are in the reciprocal axes of the conventional cell.", "The vibrations are calculated without spin–orbit coupling, which can shift them with such heavy atoms.", "The remaining notes are on the crystal's structure and ground state.", "Without spin–orbit coupling, the gap in r²SCAN+rVV10 of a compound of Pb, Bi or Po can be far wider than the real one, as it is in PbTe and Bi₂Te₃.", "With spin–orbit coupling a gap in r²SCAN+rVV10 is usually too narrow, so it needn't be nearer the real one than the gap without."], "caution": "Some of these results are doubtful; see the notes after them.", "structure": {"cell": {"a": 3.987, "c": 28.801}, "sites": [["Sc", "3a", 0, 0, 0], ["Bi", "3a", 0, 0, 0.2025], ["Se", "3a", 0, 0, 0.3784], ["Se", "3a", 0, 0, 0.6088], ["Se", "3a", 0, 0, 0.8137]], "relaxed_in": "r²SCAN+rVV10", "starting_structure": "a guess, made by putting other elements into a structure that a learned potential had relaxed, and scaling its cell"}, "values": {"conductivity_W_per_m_K": 1.6, "conductivity_by_axis_W_per_m_K": {"a": 2.1, "b": 2.1, "c": 0.7}, "isotopically_pure_conductivity_W_per_m_K": 1.6, "conductivity_in_100_nm_grains_W_per_m_K": 1.2, "conductivity_by_axis_within_one_100_nm_grain_W_per_m_K": {"a": 1.6, "b": 1.6, "c": 0.35}, "frequency_below_which_heat_is_carried_in_100_nm_grains_cm-1": {"50%": 42, "90%": 100}, "percent_of_heat_by_the_lowest_three_branches_in_100_nm_grains": 75, "lattice_thermal_diffusivity_mm2_per_s": 1.0, "isochoric_heat_capacity_MJ_per_m3_K": 1.55, "heat_carriers": {"median_free_path_nm": 23, "median_speed_km_per_s": 1.8, "median_lifetime_ps": 11, "percent_of_heat_capacity_that_carries_half_the_heat": 0.98}, "heat_carriers_along_the_best_direction": {"median_speed_km_per_s": 1.4, "median_lifetime_ps": 7.4, "percent_of_heat_capacity_that_carries_half_the_heat": 1.0}, "heat_carriers_along_the_worst_direction": {"median_speed_km_per_s": 1.5, "median_lifetime_ps": 57, "percent_of_heat_capacity_that_carries_half_the_heat": 0.04}, "frequency_below_which_heat_is_carried_cm-1": {"50%": 34, "90%": 92}, "percent_of_heat_by_frequency_cm-1": {"0 to 20": 24, "20 to 40": 34, "40 to 60": 16, "60 to 80": 12, "80 to 100": 7, "100 to 120": 3, "over 120": 4}, "percent_of_heat_by_branch": {"1": 25, "2": 25, "3": 32, "4": 6, "5": 5, "6": 3, "7 to 15": 5}, "modes_that_carry_the_most_heat": [{"branch": 3, "at": "q = (1/17, 0, 0)", "equivalent_wavevectors": 6, "frequency_cm-1": 21, "speed_km_per_s": 3.7, "lifetime_ps": 26, "percent_of_heat": 3.6}, {"branch": 3, "at": "q = (0, 0, 1/3)", "equivalent_wavevectors": 2, "frequency_cm-1": 11, "speed_km_per_s": 2.8, "lifetime_ps": 180, "percent_of_heat": 3.2}, {"branch": 3, "at": "q = (1/17, 0, 1/3)", "equivalent_wavevectors": 6, "frequency_cm-1": 22, "speed_km_per_s": 3.4, "lifetime_ps": 33, "percent_of_heat": 3.1}, {"branch": 1, "at": "q = (0, 1/17, 1/3)", "equivalent_wavevectors": 6, "frequency_cm-1": 12, "speed_km_per_s": 1.8, "lifetime_ps": 120, "percent_of_heat": 3.0}, {"branch": 1, "at": "q = (1/17, 0, 0)", "equivalent_wavevectors": 6, "frequency_cm-1": 10, "speed_km_per_s": 1.8, "lifetime_ps": 69, "percent_of_heat": 2.4}, {"branch": 2, "at": "q = (0, 1/17, 1/3)", "equivalent_wavevectors": 6, "frequency_cm-1": 13, "speed_km_per_s": 2.0, "lifetime_ps": 61, "percent_of_heat": 2.0}, {"branch": 1, "at": "q = (1/17, 1/17, 1/3)", "equivalent_wavevectors": 12, "frequency_cm-1": 18, "speed_km_per_s": 1.8, "lifetime_ps": 46, "percent_of_heat": 1.9}, {"branch": 3, "at": "q = (0, 1/17, 1/3)", "equivalent_wavevectors": 6, "frequency_cm-1": 24, "speed_km_per_s": 3.4, "lifetime_ps": 18, "percent_of_heat": 1.7}], "heat_capacity_weighted_anharmonic_linewidth_percent_of_frequency": 4.9, "cubic_forces_at_classical_thermal_displacements_percent_of_harmonic": 26, "four_phonon_percent_of_heat_carrying_phonons_scattering": 11, "tunnelling_percent_of_conductivity": 8}, "ground_state": {"method": "r²SCAN+rVV10", "program": "dft", "energy_above_hull_meV_per_atom": 42, "magnetic_order": "none"}, "notes_on_the_results": {"notes": ["The conductivity would be 13% higher without four-phonon scattering, and 3% lower in the relaxation-time approximation.", "Our own correction for the longest sound waves, which phono3py's mesh samples poorly, gives 9% of the conductivity.", "The grains' walls are taken to scatter every phonon. The conductivity in grains includes 0.13 W/(m K) of tunnelling, which was calculated again with the walls' scattering added to the modes' widths. The values by axis within one grain include tunnelling.", "Tunnelling isn't calculated again for the mean values without four-phonon scattering and with one isotope of each element, but is held at 0.13 W/(m K).", "By the fitted force constants, the lowest optical mode at Γ is 50 cm⁻¹, moving the atoms mostly perpendicular to c, with 47% of its kinetic energy on Se (32% on Se1 and 11% on Se2), 37% on Bi and 15% on Sc; and the lowest mode of the waves that double the cell, at q = (0, 0, 3/2), is 17 cm⁻¹, moving the atoms mostly perpendicular to c, with 52% of its kinetic energy on Bi and 41% on Se (17% on Se3 and 13% on Se2). Under 40 cm⁻¹ the fit can be off by tens of cm⁻¹, and can hide a weak instability. A mode can be low because its atoms are heavy, so these shares needn't show which atom is held most loosely.", "At 600 K its phonons are strongly damped. Heat then also shifts their frequencies, which is left out, and can change the value by a third or more.", "A separate calculation of its harmonic spectrum, by frozen waves, found no imaginary mode at its own wavevectors."]}, "run_times": {"this_property": ["Drawing of randomly displaced supercells: 1 s on 4 vCPUs (AMD EPYC).", "r²SCAN+rVV10 single point, 88 runs: from 9 s (30 atoms, 8 k-points) to 32 s (30 atoms, 2×2×2 k-mesh) on 16 vCPUs (AMD EPYC), summing to 18 min.", "r²SCAN+rVV10 single point, 82 runs: from 15 s (20 atoms, 2×2×2 k-mesh) to 36 s (20 atoms, 16 k-points) on 4 vCPUs, summing to 36 min.", "r²SCAN DFPT permittivity and Born charges with their ground state (5 atoms, 242 k-points, further k-points of its own for the field's response): 29 s on 16 vCPUs (AMD EPYC).", "phono3py and FourPhonon, phonon Boltzmann transport with three-phonon scattering and randomly sampled four-phonon processes, after a fit of force constants to given forces (5 atoms, 2,601 three-phonon q-points): 4.0 min on 16 vCPUs (AMD EPYC).", "Together these used 8.4 vCPU-hours."]}}